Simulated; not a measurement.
{"series": "Ions by the loss of Cl from MCl3(NHtBu), in the gas", "what_changes": "the central atom, M", "about": "These values are gathered from the members' own records, and the series may have further members that aren't given here. A pair of members is compared in the methods that have both. The methods disagree on it if two put it in opposite orders, each by more than any stated margin, and it's otherwise too close to tell if one is within that margin. Signs are counted likewise. A percentage is null where the mean size is within the margin. Agreement between methods doesn't show that they're right.", "quantities": [{"quantity": "the threshold at 0 K of dissociative attachment, with the electron on what is lost, in eV", "methods_and_checks": ["A threshold is the least energy that an electron has to bring for the parts at rest, with no barrier or resonance calculated, and a negative one means that the step gives out energy. Single points in PySCF, in a triple-zeta basis with diffuse functions (quadruple zeta for CCSD(T)), on ωB97X-D3(BJ) structures, with a shared spin–orbit shift and, unless the value is vertical, zero-point energy. A member may never have been made. Each ion has the lowest form that any start reached. Other isomers weren't searched for, and may lie lower. Thresholds of attachment aren't checked against measurements."], "members": [{"member": "e⁻ + TiCl3(NHtBu) → TiCl2(NHtBu) + Cl⁻", "ωB97M-V": 0.33, "PBE0-D3(BJ)": 0.54, "r²SCAN-D4": 0.78, "B2GP-PLYP-D3(BJ)": 0.78}, {"member": "e⁻ + ZrCl3(NHtBu) → ZrCl2(NHtBu) + Cl⁻", "ωB97M-V": 1.43, "PBE0-D3(BJ)": 1.46, "r²SCAN-D4": 1.45, "B2GP-PLYP-D3(BJ)": 1.57}, {"member": "e⁻ + HfCl3(NHtBu) → HfCl2(NHtBu) + Cl⁻", "ωB97M-V": 1.76, "PBE0-D3(BJ)": 1.75, "r²SCAN-D4": 1.73, "B2GP-PLYP-D3(BJ)": 1.86}, {"member": "e⁻ + VCl3(NHtBu) → VCl2(NHtBu) + Cl⁻", "note": "VCl2(NHtBu) has 1 further V–C contact at a bonding distance (2.51 Å). In the reference determinant of B2GP-PLYP-D3(BJ), VCl3(NHtBu) is a mixture of spins (⟨S²⟩ is 1.34, against 0.75 for a pure doublet), which makes B2GP-PLYP-D3(BJ) less sure.", "ωB97M-V": -0.45, "PBE0-D3(BJ)": -0.19, "r²SCAN-D4": 0.18, "B2GP-PLYP-D3(BJ)": -0.67}, {"member": "e⁻ + SiCl3(NHtBu) → SiCl2(NHtBu) + Cl⁻", "ωB97M-V": 1.26, "PBE0-D3(BJ)": 1.11, "r²SCAN-D4": 1.05, "B2GP-PLYP-D3(BJ)": 1.18, "CCSD(T)": 1.25}, {"member": "e⁻ + GeCl3(NHtBu) → GeCl2(NHtBu) + Cl⁻", "ωB97M-V": 0.27, "PBE0-D3(BJ)": 0.25, "r²SCAN-D4": 0.14, "B2GP-PLYP-D3(BJ)": 0.32}, {"member": "e⁻ + SnCl3(NHtBu) → SnCl2(NHtBu) + Cl⁻", "ωB97M-V": 0.02, "PBE0-D3(BJ)": -0.04, "r²SCAN-D4": -0.15, "B2GP-PLYP-D3(BJ)": 0.0}], "agreement": {"margin": 0.05, "all methods": {"on_each_member's_sign": {"agree": 5, "disagree": 1, "too_close_to_tell": 1}, "on_each_pair's_order": {"agree": 19, "disagree": 1, "too_close_to_tell": 1}}, "PBE0-D3(BJ) against ωB97M-V": {"on_each_member's_sign": {"agree": 6, "disagree": 0, "too_close_to_tell": 1}, "on_each_pair's_order": {"agree": 21, "disagree": 0}, "mean_difference": 0.0371, "mean_absolute_difference_as_percent_of_the_mean_size": 13.4, "mean_absolute_difference_in_changes_between_members_as_percent_of_their_mean_size": 17.4}, "r²SCAN-D4 against ωB97M-V": {"on_each_member's_sign": {"agree": 5, "disagree": 1, "too_close_to_tell": 1}, "on_each_pair's_order": {"agree": 19, "disagree": 1, "too_close_to_tell": 1}, "mean_difference": 0.08, "mean_absolute_difference_as_percent_of_the_mean_size": 29.7, "mean_absolute_difference_in_changes_between_members_as_percent_of_their_mean_size": 37.5}, "B2GP-PLYP-D3(BJ) against ωB97M-V": {"on_each_member's_sign": {"agree": 6, "disagree": 0, "too_close_to_tell": 1}, "on_each_pair's_order": {"agree": 21, "disagree": 0}, "mean_difference": 0.06, "mean_absolute_difference_as_percent_of_the_mean_size": 19.2, "mean_absolute_difference_in_changes_between_members_as_percent_of_their_mean_size": 24.6}}}, {"quantity": "the threshold at 0 K of dissociative ionisation, in eV", "methods_and_checks": ["A threshold is the least energy that an electron has to bring for the parts at rest, with no barrier or resonance calculated, and a negative one means that the step gives out energy. Single points in PySCF, in a triple-zeta basis with diffuse functions (quadruple zeta for CCSD(T)), on ωB97X-D3(BJ) structures, with a shared spin–orbit shift and, unless the value is vertical, zero-point energy. A member may never have been made. Each ion has the lowest form that any start reached. Other isomers weren't searched for, and may lie lower. The check that follows covers only the members that are marked as within it. On 16 measured thresholds of dissociative ionisation (of halomethanes, three hydrides and three carbonyls), ωB97M-V is off by a mean of 0.25 eV (2.1%), which passes the limit of 3% that was set beforehand, as do its trends."], "members": [{"member": "e⁻ + TiCl3(NHtBu) → TiCl2(NHtBu)⁺ (rearranged) + Cl + 2 e⁻", "note": "TiCl2(NHtBu)⁺ has 1 new Ti–C contact at a bonding distance (2.26 Å). So this value isn't comparable with an intact ion's.", "ωB97M-V": 11.49, "PBE0-D3(BJ)": 11.41, "r²SCAN-D4": 11.49, "B2GP-PLYP-D3(BJ)": 11.47}, {"member": "e⁻ + ZrCl3(NHtBu) → ZrCl2(NHtBu)⁺ (rearranged) + Cl + 2 e⁻", "note": "ZrCl2(NHtBu)⁺ has 1 new Zr–C contact at a bonding distance (2.46 Å) and 1 new Zr–H contact at a bonding distance (2.36 Å). So this value isn't comparable with an intact ion's.", "ωB97M-V": 11.61, "PBE0-D3(BJ)": 11.52, "r²SCAN-D4": 11.58, "B2GP-PLYP-D3(BJ)": 11.6}, {"member": "e⁻ + HfCl3(NHtBu) → HfCl2(NHtBu)⁺ (rearranged) + Cl + 2 e⁻", "note": "HfCl2(NHtBu)⁺ has 1 new Hf–C contact at a bonding distance (2.39 Å) and 2 new Hf–H contacts at a bonding distance (2.32, 2.33 Å). So this value isn't comparable with an intact ion's.", "ωB97M-V": 11.72, "PBE0-D3(BJ)": 11.63, "r²SCAN-D4": 11.71, "B2GP-PLYP-D3(BJ)": 11.72}, {"member": "e⁻ + VCl3(NHtBu) → VCl2(NHtBu)⁺ + Cl + 2 e⁻", "note": "In the reference determinant of B2GP-PLYP-D3(BJ), VCl3(NHtBu) is a mixture of spins (⟨S²⟩ is 1.34, against 0.75 for a pure doublet), which makes B2GP-PLYP-D3(BJ) less sure. In the reference determinant of B2GP-PLYP-D3(BJ), VCl2(NHtBu)⁺ is a mixture of spins (⟨S²⟩ is 1.33, against 0.75 for a pure doublet), which makes B2GP-PLYP-D3(BJ) less sure.", "ωB97M-V": 11.26, "PBE0-D3(BJ)": 11.19, "r²SCAN-D4": 11.26, "B2GP-PLYP-D3(BJ)": 11.19}, {"member": "e⁻ + SiCl3(NHtBu) → SiCl2(NHtBu)⁺ + Cl + 2 e⁻", "ωB97M-V": 11.38, "PBE0-D3(BJ)": 11.34, "r²SCAN-D4": 11.35, "B2GP-PLYP-D3(BJ)": 11.27, "CCSD(T)": 11.38}, {"member": "e⁻ + GeCl3(NHtBu) → GeCl2(NHtBu)⁺ + Cl + 2 e⁻", "ωB97M-V": 11.15, "PBE0-D3(BJ)": 11.09, "r²SCAN-D4": 11.11, "B2GP-PLYP-D3(BJ)": 11.05}, {"member": "e⁻ + SnCl3(NHtBu) → SnCl2(NHtBu)⁺ + Cl + 2 e⁻", "ωB97M-V": 11.28, "PBE0-D3(BJ)": 11.17, "r²SCAN-D4": 11.22, "B2GP-PLYP-D3(BJ)": 11.16}], "agreement": {"margin": 0.05, "all methods": {"on_each_member's_sign": {"agree": 7, "disagree": 0}, "on_each_pair's_order": {"agree": 20, "disagree": 0, "too_close_to_tell": 1}}, "PBE0-D3(BJ) against ωB97M-V": {"on_each_member's_sign": {"agree": 7, "disagree": 0}, "on_each_pair's_order": {"agree": 20, "disagree": 0, "too_close_to_tell": 1}, "mean_difference": -0.0771, "mean_absolute_difference_as_percent_of_the_mean_size": 0.7, "mean_absolute_difference_in_changes_between_members_as_percent_of_their_mean_size": 11.1}, "r²SCAN-D4 against ωB97M-V": {"on_each_member's_sign": {"agree": 7, "disagree": 0}, "on_each_pair's_order": {"agree": 20, "disagree": 0, "too_close_to_tell": 1}, "mean_difference": -0.0243, "mean_absolute_difference_as_percent_of_the_mean_size": 0.2, "mean_absolute_difference_in_changes_between_members_as_percent_of_their_mean_size": 10.7}, "B2GP-PLYP-D3(BJ) against ωB97M-V": {"on_each_member's_sign": {"agree": 7, "disagree": 0}, "on_each_pair's_order": {"agree": 20, "disagree": 0, "too_close_to_tell": 1}, "mean_difference": -0.0614, "mean_absolute_difference_as_percent_of_the_mean_size": 0.5, "mean_absolute_difference_in_changes_between_members_as_percent_of_their_mean_size": 24.4}}}, {"quantity": "the threshold at 0 K of dissociative attachment, with the electron on what remains, in eV", "methods_and_checks": ["A threshold is the least energy that an electron has to bring for the parts at rest, with no barrier or resonance calculated, and a negative one means that the step gives out energy. Single points in PySCF, in a triple-zeta basis with diffuse functions (quadruple zeta for CCSD(T)), on ωB97X-D3(BJ) structures, with a shared spin–orbit shift and, unless the value is vertical, zero-point energy. A member may never have been made. Each ion has the lowest form that any start reached. Other isomers weren't searched for, and may lie lower. Thresholds of attachment aren't checked against measurements."], "members": [{"member": "e⁻ + TiCl3(NHtBu) → TiCl2(NHtBu)⁻ + Cl", "ωB97M-V": 2.58, "PBE0-D3(BJ)": 2.83, "r²SCAN-D4": 3.27, "B2GP-PLYP-D3(BJ)": 3.15}, {"member": "e⁻ + ZrCl3(NHtBu) → ZrCl2(NHtBu)⁻ + Cl", "ωB97M-V": 4.16, "PBE0-D3(BJ)": 4.29, "r²SCAN-D4": 4.38, "B2GP-PLYP-D3(BJ)": 4.26}, {"member": "e⁻ + HfCl3(NHtBu) → HfCl2(NHtBu)⁻ + Cl", "ωB97M-V": 4.46, "PBE0-D3(BJ)": 4.5, "r²SCAN-D4": 4.6, "B2GP-PLYP-D3(BJ)": 4.46}, {"member": "e⁻ + VCl3(NHtBu) → VCl2(NHtBu)⁻ (rearranged) + Cl", "note": "VCl2(NHtBu)⁻ has 1 stretched or broken V–C bond (3.21 Å). So this value isn't comparable with an intact ion's. In the reference determinant of B2GP-PLYP-D3(BJ), VCl3(NHtBu) is a mixture of spins (⟨S²⟩ is 1.34, against 0.75 for a pure doublet), which makes B2GP-PLYP-D3(BJ) less sure.", "ωB97M-V": 1.18, "PBE0-D3(BJ)": 1.49, "r²SCAN-D4": 2.09, "B2GP-PLYP-D3(BJ)": 1.05}, {"member": "e⁻ + SiCl3(NHtBu) → SiCl2(NHtBu)⁻ + Cl", "ωB97M-V": 2.5, "PBE0-D3(BJ)": 2.55, "r²SCAN-D4": 2.61, "B2GP-PLYP-D3(BJ)": 2.54, "CCSD(T)": 2.51}, {"member": "e⁻ + GeCl3(NHtBu) → GeCl2(NHtBu)⁻ + Cl", "ωB97M-V": 0.72, "PBE0-D3(BJ)": 0.82, "r²SCAN-D4": 0.79, "B2GP-PLYP-D3(BJ)": 0.79}, {"member": "e⁻ + SnCl3(NHtBu) → SnCl2(NHtBu)⁻ + Cl", "ωB97M-V": 0.25, "PBE0-D3(BJ)": 0.29, "r²SCAN-D4": 0.27, "B2GP-PLYP-D3(BJ)": 0.17}], "agreement": {"margin": 0.05, "all methods": {"on_each_member's_sign": {"agree": 7, "disagree": 0}, "on_each_pair's_order": {"agree": 21, "disagree": 0}}, "PBE0-D3(BJ) against ωB97M-V": {"on_each_member's_sign": {"agree": 7, "disagree": 0}, "on_each_pair's_order": {"agree": 21, "disagree": 0}, "mean_difference": 0.131, "mean_absolute_difference_as_percent_of_the_mean_size": 5.8, "mean_absolute_difference_in_changes_between_members_as_percent_of_their_mean_size": 6.3}, "r²SCAN-D4 against ωB97M-V": {"on_each_member's_sign": {"agree": 7, "disagree": 0}, "on_each_pair's_order": {"agree": 21, "disagree": 0}, "mean_difference": 0.309, "mean_absolute_difference_as_percent_of_the_mean_size": 13.6, "mean_absolute_difference_in_changes_between_members_as_percent_of_their_mean_size": 19.2}, "B2GP-PLYP-D3(BJ) against ωB97M-V": {"on_each_member's_sign": {"agree": 7, "disagree": 0}, "on_each_pair's_order": {"agree": 21, "disagree": 0}, "mean_difference": 0.0814, "mean_absolute_difference_as_percent_of_the_mean_size": 6.2, "mean_absolute_difference_in_changes_between_members_as_percent_of_their_mean_size": 12.1}}}]}